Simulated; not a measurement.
{"formula": "CaNpP2", "space_group": "R-3m", "property": "plasma frequency and Fermi velocity", "method": {"name": "r²SCAN", "program": "The DFT code and BoltzTraP2 26.3.1", "known_error": "In our tests on 28 metals, its plasma frequencies missed the measured ones by 13% in the median and were mostly too high, most of all in the magnets Fe and FeSn, at 1.7 and 2.6 times the measured."}, "notes": ["BoltzTraP2 interpolated the bands from 338 irreducible k-points. The sums over the Fermi surface are at 300 K, without spin–orbit coupling. The plasma frequency is Drude's, unscreened. All electrons are taken to have one mean free path λ, which isn't calculated. Correlations that make electrons heavier are left out.", "In reality an actinide's 5f bands are much changed by spin–orbit coupling and by correlation, which are left out, so these figures are only a rough guide wherever those bands reach the Fermi level.", "These are the figures of the magnetic order that is given, and can change much with that order.", "The remaining notes are on the crystal's structure and ground state.", "A partly filled 5f shell has several states in r²SCAN, and a calculation can end in one that is up to 0.1 eV per atom above the lowest, with another gap and another ranking of the magnetic orders. In our tests, r²SCAN's volumes for metals with moments on uranium, plutonium or americium ran from 6% too small to 15% too large.", "The ground state's moments on neptunium are the spins alone, without the orbital moments that spin–orbit coupling brings. The real moments on neptunium, and their order, may be quite different, and in many such metals they vanish.", "DFT can miss strong correlation in the 5f bands of neptunium, so the real states at the Fermi level may be quite different.", "r²SCAN can give a metal moments that are too large, or that the real one lacks, and can choose the wrong order."], "caution": "Some of these results are doubtful; see the notes after them.", "values": {"plasma_frequency_eV": 2.2, "rms_fermi_velocity_1e5_m_per_s": 3.98, "resistivity_times_mean_free_path_1e-16_ohm_m2": 40.6, "lowest_plasma_frequency_eV": 0.17, "highest_plasma_frequency_eV": 2.7, "resistivity_times_mean_free_path_along_best_axis_1e-16_ohm_m2": 27.1, "resistivity_times_mean_free_path_along_worst_axis_1e-16_ohm_m2": null}, "structure": {"cell": {"a": 4.067, "c": 20.133}, "sites": [["Ca", "3a", 0, 0, 0], ["Np", "3b", 0, 0, 0.5], ["P", "6c", 0, 0, 0.2431]], "relaxed_in": "r²SCAN", "starting_structure": "a calculated one from the Alexandria database"}, "ground_state": {"method": "r²SCAN", "program": "dft", "energy_above_hull_meV_per_atom": 7, "magnetic_order": "antiferromagnetic", "kind_of_order_is_decided_in_this_method": false}, "notes_on_the_results": {"notes": ["The plasma frequency is 2.70 eV in the ab plane and 0.17 along c, with a root mean square of 2.20. On their own k-mesh, these sums have 0.28 states per eV and atom at the Fermi level.", "The resistivity times λ is 27.1 × 10⁻¹⁶ Ω m² in the ab plane and 6900 along c, with a harmonic mean of 40.6. A product of over 999 isn't given as a value, since it is only rough, and the k-mesh's noise can make it far too low.", "A plasma frequency under 0.2 eV may be mostly the k-mesh's noise.", "The remaining notes are on the crystal's structure and ground state.", "The magnetic order is undecided, since the lowest states are too close to rank with confidence.", "Spin–orbit coupling takes the ground state's density of states at the Fermi level from 0.30 to 0.53 per eV per atom. So large a change may come from a sharp peak, and is then unreliable."]}, "run_times": {"this_property": ["r²SCAN single point with band energies, 5 runs (8 atoms, 1,024 k-points, spin-polarised): from 33 s (bands at 49 k-points) to 62 s (bands at 320 k-points) on 16 vCPUs (Intel Xeon), summing to 3.8 min.", "BoltzTraP2, band interpolation and Boltzmann transport, 3 runs (8 atoms, 12 bands): from 5 s (111 irreducible k-points) to 6 s (49 irreducible k-points) on 4 vCPUs (Intel Xeon), summing to 16 s.", "Together these used 62 vCPU-minutes."]}}